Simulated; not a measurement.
{"formula": "CaHf4Se8", "space_group": "R-3m", "property": "Bader charges", "method": {"name": "r²SCAN+rVV10, with Bader's analysis of the density", "program": "our DFT code", "known_error": "In our tests on over 100 crystals, our DFT code's and VASP's mean charges of an element differed by 0.01 e in the median, and by about 0.3 e at most, in perchlorates, where our DFT code's match a calculation with all the electrons."}, "notes": ["Sites are numbered by element in the order of the structure's list, and are given only where an element's atoms differ by 0.05 e or more.", "A Bader charge is not an oxidation state: in a salt it's usually smaller, and in an alloy it also counts how the atoms share the space.", "Our own script averages the atoms' charges, and gives any maximum of the density on a bond between two like atoms of a non-metal or metalloid to those atoms.", "Electrons between the atoms, as in an electride, count as an atom's unless the density has a maximum there.", "The values leave out spin–orbit coupling."], "structure": {"cell": {"a": 7.48, "c": 20.414}, "sites": [["Ca", "3a", 0, 0, 0], ["Hf", "3b", 0, 0, 0.5], ["Hf", "9d", 0.5, 0, 0.5], ["Se", "6c", 0, 0, 0.2437], ["Se", "18h", 0.1634, 0.8366, 0.5782]], "relaxed_in": "r²SCAN+rVV10", "starting_structure": "a calculated one from the Alexandria database"}, "values": {"mean_charges_e": {"Ca": 1.48, "Hf": 1.98, "Se": -1.17}, "charges_of_unlike_sites_e": {"Se1": -1.1, "Se2": -1.2}, "mean_basin_volumes_Å3": {"Ca": 13.4, "Hf": 13.4, "Se": 32.8}}, "ground_state": {"method": "r²SCAN+rVV10", "program": "our DFT code", "energy_above_hull_meV_per_atom": 8, "magnetic_order": "none"}, "run_times": {"this_property": ["Our DFT code, r²SCAN+rVV10 single point with Bader charges (13 atoms, 320 k-points): 19 s on 16 vCPUs (AMD EPYC)."]}}